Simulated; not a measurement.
{"formula": "ZnO", "space_group": "F-43m", "property": "piezoelectric response", "method": {"name": "r²SCAN, from the Berry phases and stresses of strained cells, the Born charges and the vibrations at Γ, at 0 K", "program": "dft", "known_error": "In our tests of r²SCAN on three crystals like wurtzite, d₃₃ was 2 to 20% from the measured one, and a soft crystal's coefficients, or those whose electrons' and atoms' parts largely cancel, can be much further off."}, "notes": ["The coefficients are the independent ones of one domain, in Voigt's notation, with x along a and y in the plane of a and b. e is for a held strain, and d for a free crystal.", "The remaining notes are on the crystal's structure and ground state.", "A real form can lie above another if it is made at high pressure or temperature. DFT can also misrank two forms, as r²SCAN puts rutile above anatase, and hcp Co above bcc.", "The gap of an oxide of Zn, Cd, In or tetravalent Sn in r²SCAN is often half the real one."], "caution": "The crystal's structure or ground state is in some doubt; see the notes after the results.", "structure": {"cell": {"a": 4.553}, "sites": [["Zn", "4a", 0, 0, 0], ["O", "4c", 0.25, 0.25, 0.25]], "relaxed_in": "r²SCAN", "starting_structure": "a calculated one from the Materials Project"}, "values": {"largest_longitudinal_e_C_per_m2": 0.99, "largest_longitudinal_d_pC_per_N": 7.4, "largest_shear_d_pC_per_N": 12.8, "size_of_hydrostatic_d_pC_per_N": 0.0, "largest_longitudinal_g_mV_m_per_N": 79.5, "largest_thickness_coupling_k2_percent": 4.7, "largest_shear_thickness_coupling_k2_percent": 11.8, "largest_clamped_film_e31f_C_per_m2": 0.93, "largest_harvesting_figure_GPa": 10.1, "e_C_per_m2": {"e14": 0.86}, "d_pC_per_N": {"d14": 12.8}, "elastic_constants_GPa": {"C11": 177, "C12": 138, "C44": 66.9}}, "ground_state": {"method": "r²SCAN", "program": "dft", "energy_above_hull_meV_per_atom": 9, "magnetic_order": "none"}, "notes_on_the_results": {"notes": ["The longitudinal e is largest in size along [111], at +0.99 C/m². Of that, −0.80 comes from the electrons with the atoms held, and +1.79 from the atoms' shifts, which follow the vibration at 390 cm⁻¹ (80% O and 20% Zn, by kinetic energy).", "A plate's most nearly longitudinal thickness vibration has a coupling k² of up to 4.7%, with the plate's normal along [111]. Along it, the static permittivity with the cell held is 9.3, and the stiffness against stretching is 240 GPa. A shear thickness vibration's k² is up to 11.8%, with the normal along [110].", "In a film that its substrate holds in the plane, the transverse coefficient e₃₁,f, which is the charge on its faces for a stretch in the plane, is up to 0.93 C/m² in size, with the film's normal along (x, y, z) = (0.59, 0.59, 0.56). The harvesting figure e₃₁,f²/ε is up to 10.1 GPa, with the normal along (x, y, z) = (0.59, 0.59, 0.56), where the film's relative permittivity is 9.7.", "In size, the largest longitudinal d is 7.4 pC/N, along [111]. The largest voltage coefficient g of a plate with electrodes on its faces, which is d over the free crystal's permittivity, both along its normal, is 79.5 mV m/N, along [111]. The largest shear coefficient of any cut is 12.8 pC/N in size, with the field along [001], and the shear in the plane normal to the field. The crystal isn't polar, so an equal pressure on all sides gives no polarisation.", "The remaining notes are on the crystal's structure and ground state.", "The crystal lies 9 meV per atom above another structure of this formula, a measured one (COD 2300450) in space group P6_3mc."]}, "run_times": {"this_property": ["r²SCAN DFPT Γ-point phonons, permittivity and Born charges with their ground state (2 atoms, 10×10×10 k-mesh, 10×10×10 k-mesh for the field's response in a reduced basis): 17 s on 4 vCPUs (AMD EPYC).", "r²SCAN single point with Berry-phase polarisation, 3 runs (2 atoms, 10×10×10 k-mesh): 4 to 7 s each on 4 vCPUs (AMD EPYC), summing to 18 s.", "Together these used 2.3 vCPU-minutes."]}}